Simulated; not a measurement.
{"material": "amorphous Zn₇₃Hf₁₉In₈ oxide", "nominal_atomic_percent": {"Hf": 8.52, "In": 3.59, "O": 55.16, "Zn": 32.74}, "how_its_cells_were_made": "The learned potential PET-MAD-S 1.6 cooled 6 melts of about 99 atoms (starting temperature 3600 to 4300 K) at 83 to 240 K/ps, with its pressure corrected to DFT's, to 45% of their starting temperature, and then to 300 K in a few ps. VASP, in r²SCAN+rVV10 without spin, then relaxed each glass's atoms and volume at 0 K. Springs kept the hot anions from pairing. So fast a quench leaves more disorder than a real glass has, and the composition may really crystallise or unmix.", "cell": "Number 3 of 6. One cell's values scatter about the glass's.", "atoms_in_the_cell": {"Hf": 9, "In": 2, "O": 53, "Zn": 32}, "structure": {"method": "A learned potential's quench, last relaxed in r²SCAN+rVV10 by our DFT code.", "cubic_cell_side_angstrom": 10.648, "positions_angstrom": {"Hf": [[5.67, 2.7, 4.51], [7.12, 8.54, 2.02], [7.91, 1.1, 7.2], [8.41, 3.27, 9.43], [7.33, 8.03, 7.5], [4.13, 8.15, 3.08], [0.14, 1.01, 10.34], [2.17, 0.43, 3.02], [8.11, 1.05, 1.79]], "In": [[2.51, 3.02, 5.08], [5.0, 0.58, 2.01]], "O": [[3.81, 1.47, 3.7], [3.4, 0.34, 6.76], [8.41, 9.87, 2.86], [4.66, 6.67, 4.28], [0.54, 9.19, 0.56], [5.28, 7.81, 1.44], [6.42, 4.34, 9.32], [9.16, 0.06, 0.3], [1.99, 4.04, 1.65], [6.73, 1.85, 8.69], [0.93, 6.32, 10.3], [1.02, 8.3, 6.1], [9.79, 5.72, 5.32], [3.34, 9.97, 1.66], [4.78, 4.08, 3.06], [7.53, 10.04, 8.19], [1.59, 2.8, 6.97], [6.6, 10.33, 0.94], [1.58, 0.29, 9.18], [2.03, 5.13, 4.69], [5.7, 8.77, 6.54], [2.51, 7.04, 2.47], [6.51, 1.79, 2.86], [9.76, 0.56, 6.24], [3.82, 5.76, 7.63], [0.51, 10.12, 3.57], [1.15, 1.99, 4.04], [3.05, 8.02, 9.98], [6.63, 1.12, 5.64], [10.09, 4.75, 2.19], [4.76, 2.22, 0.66], [9.49, 1.88, 2.87], [8.64, 3.18, 7.18], [6.86, 5.24, 1.48], [9.42, 8.09, 8.33], [7.0, 4.11, 4.66], [10.36, 7.44, 3.25], [1.12, 5.66, 7.82], [7.7, 2.55, 0.5], [8.38, 7.66, 0.71], [4.7, 10.14, 9.5], [4.32, 3.58, 5.82], [1.51, 1.35, 1.28], [5.7, 9.5, 3.42], [3.25, 2.96, 9.22], [8.91, 5.19, 9.64], [6.31, 7.33, 9.18], [9.51, 1.46, 8.72], [10.43, 3.01, 10.44], [2.89, 9.34, 4.22], [7.51, 7.04, 3.35], [7.2, 6.14, 6.86], [8.33, 8.78, 5.78]], "Zn": [[8.9, 7.35, 4.64], [1.68, 7.62, 0.83], [0.84, 6.25, 6.08], [9.51, 8.8, 10.17], [4.95, 8.22, 10.21], [6.56, 0.16, 9.74], [10.46, 2.32, 7.18], [6.18, 5.54, 3.46], [0.45, 4.71, 0.45], [0.38, 2.95, 2.37], [6.06, 3.5, 1.45], [1.22, 8.26, 4.05], [2.64, 1.46, 8.09], [5.2, 2.84, 9.42], [0.31, 5.54, 3.65], [8.23, 4.72, 6.03], [2.41, 9.59, 6.13], [6.59, 9.8, 5.09], [10.21, 6.34, 8.87], [3.14, 5.14, 2.78], [2.4, 6.74, 8.82], [4.76, 9.97, 7.62], [10.11, 9.15, 2.18], [2.9, 2.77, 0.57], [2.5, 4.26, 7.99], [10.03, 0.87, 4.38], [4.02, 5.6, 5.7], [8.62, 5.9, 1.98], [10.02, 9.25, 6.73], [7.21, 6.0, 10.36], [2.81, 9.95, 10.32], [5.72, 5.59, 8.03]]}}, "density": {"method": "The volume that VASP's r²SCAN+rVV10 gave after the learned potential's quench.", "known_error": "It was 4% from the measured density (root mean square) in 45 oxide glasses and dense films.", "g_per_cm3": 6.57}, "thermal_conductivity": {"method": "Calculated by the harmonic theory of Allen and Feldman, in r²SCAN+rVV10 without spin, by our plane-wave PAW DFT code. That relaxed the cell's atoms again at its volume, to 0.003 eV/Å, and found its force constants by perturbation theory, at 500 eV and Γ. They were interpolated to 4×4×4 wavevectors, with the long-ranged forces of the Born charges. A mode's diffusivity sums its couplings to the others by the heat flux, and we gave that sum's delta function a Gaussian's standard deviation of 0.98 meV, which is four spacings of the lower half of the modes. The modes have Bose–Einstein statistics, and the structure is frozen at every temperature. Anharmonicity, the long free paths of sound waves, any electrons' heat and a film's interfaces are left out.", "known_error": "It usually reads low, and it failed its check on films. For about 55 bulk oxide glasses at room temperature, it gave a median 0.8 of the measured value, and 0.65 to 1.1 for eight in ten. About a quarter of those were measured as diffusivities, which we multiplied by our own heat capacities. For 19 oxide and nitride films the median was 0.8 too, but that range was 0.5 to 1.6, and it predicted the changes between one laboratory's films no better than assuming none. In–Zn and In–Ga–Zn oxides read 0.45 to 0.75, and no oxide of Hf or Zr could be checked. Other temperatures are nearly unchecked, and the cold values can be much lower still, as Si₃N₄'s was at 100 K.", "at_300_k_w_per_m_k": 0.727, "along_x_y_and_z_at_300_k_w_per_m_k": [0.778, 0.732, 0.671], "by_temperature_w_per_m_k": {"100 K": 0.413, "150 K": 0.538, "200 K": 0.625, "250 K": 0.685, "300 K": 0.727, "400 K": 0.778, "500 K": 0.805, "600 K": 0.821}}, "dielectric_response": {"method": "Perturbation theory in r²SCAN+rVV10 by our DFT code, on a shifted 2×2×2 mesh, with the ions' part from the harmonic modes at Γ. One soft mode can dominate that part in a cell.", "known_error": "These weren't themselves checked against measurements. In 356 oxide cells both constants were a median 2% above those of a method in VASP, whose static constant erred by about 25% against measured oxides. That one was 1.6 to 1.8 times too high for five of nine films with much La or Zr, and only 0.4 to 0.6 of the four highest measured constants, those of Nb₂O₅, SrTa₂O₆, LaLuO₃ and a bismuth borate.", "electronic_dielectric_constant": 4.1, "static_dielectric_constant": 14.3, "mean_born_charges_e": {"Hf": 4.82, "In": 3.19, "O": -2.21, "Zn": 2.1}}, "notes_on_the_results": {"remarks": ["1 of the 6 melts showed Bragg peaks at first, and ended amorphous only when cooled again, faster."]}, "run_times": ["r²SCAN+rVV10 relaxation, perturbation theory with a field and Allen–Feldman sums in our DFT code (96 atoms): 628 s on 16 vCPUs (AMD EPYC)."]}